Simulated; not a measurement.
{"title": "Selective deposition: a molecule's loss from a full layer of BuPO₃H₂ [butylphosphonic acid] on amorphous MoO₃ with 4.1 OH per nm² (a model of molybdenum's native oxide), by H₂ [hydrogen]", "notation": "A star marks what is bound to the surface. Where an atom or a bond is called the face's, it may be the layer's.", "scope": "Only a few sorts of loss were searched, and “the by-product” is whatever leaves the layer. No other isomer of what leaves was searched.", "series": [{"series": "Selective deposition: a molecule's loss from a layer of BuPO₃H₂ [butylphosphonic acid] on each surface, by H₂ [hydrogen]", "what_changes": "the surface"}, {"series": "Selective deposition: a molecule's loss from a layer of each inhibitor on amorphous MoO₃ with 4.1 OH per nm² (a model of molybdenum's native oxide), by H₂ [hydrogen]", "what_changes": "the inhibitor"}, {"series": "Selective deposition: a molecule's loss from a layer of BuPO₃H₂ [butylphosphonic acid] on amorphous MoO₃ with 4.1 OH per nm² (a model of molybdenum's native oxide), by each co-reactant", "what_changes": "the co-reactant"}], "method": {"slab": "The slab is a free film of fixed area, which a learned potential quenched from the melt, gave three split water molecules on top, and annealed. r²SCAN+rVV10 then relaxed it, and found no lower form in three anneals of 2 ps from 600 K. Its lower part is held, and its back is bare. It carries a layer of PC₄H₁₀O₃ from BuPO₃H₂, held by O–Mo bonds, in place of some of the face's OH (BuPO₃H₂ + OH* → PC₄H₁₀O₃* + H₂O), with 5 in the cell, or 3.4 per nm². Learned potentials proposed that packing, and it's full by our own criterion. For each sort of loss up to three molecules were tried, from the half that the potential finds better held (or the nearest pairs, for a disulfide), and the easiest is given. A weaker one may go sooner, and the last ones later. For this record DFT relaxed all but the 43 held atoms of the slab's 185 (Mo₂₄P₅C₂₀H₅₁O₈₅), in a periodic cell of 13.00 by 13.00 Å at 120° (1.46 nm²) that is 32.5 Å high.", "dft": "Plane-wave PAW DFT, with a cutoff of 540 eV (around which the plane waves fade out), the Γ point alone, Gaussian smearing of 0.01 eV and a dipole correction. Each gas is one molecule in a box, at the same cutoff. Structures were converged on r²SCAN+rVV10's own forces, to 0.03 eV/Å unless a doubt says otherwise, by our optimiser, in which a learned potential only chooses the next point. Each energy is then a single point with a search for lower electronic states, magnetic ones included. The values in HSE06-D3(BJ), optB88-vdW, rev-vdW-DF2 and ωB97M-V are such single points on r²SCAN+rVV10's structures, and not those methods' own minima or saddles.", "search_for_poses": "The bound state is the lowest unreacted one that the searches for reactions met, so only places near the reacting sites were tried.", "search_for_reactions": "The sorts of reaction were chosen by rule, from the molecule's groups and the face's sites. Each was searched with the potential PET-MAD (PET-MAD-S 1.6, learned from r²SCAN without spin), with D3(BJ) added, from many docked starts at a few sites of each kind, by climbing from half-made bonds and by driving them. DFT followed the likeliest paths of the likeliest sorts, going by their tops and by how firmly their products are held. A product is its own path's, where one was joined, and a lower one may lie at another site. No barrier was searched for between the gas, the bound state and a path's own start. A lower path, or another reaction altogether, may exist.", "warnings": "The optimiser's points go through the program's interface for dynamics, which can warn of a trajectory's energy whenever the search jumps to an unrelated structure. A real change of electronic state at a given structure shows against its single point, and is then listed as a doubt.", "states": "All of these are r²SCAN+rVV10's, unless a key names another method. An atom's number is its place in the cell, and a bonded neighbour is any atom within about 1.3 times the sum of the covalent radii, which at a saddle can be a mere contact. An imaginary wavenumber is from DFT's curvature along a direction that the optimiser's model gave, so its size is a lower limit. A slab's gap and edges are those of the whole thin slab at its k-points, surface states and underside included, so they aren't the material's own. Where a molecule has no bound empty level, its LUMO is a state of its box. The dipole is the whole cell's, and is positive where its positive end is on top. Positions are those of the molecule and the atoms that hold it, with the vacuum along +z."}, "known_errors": ["This method's transition states missed our check against measurements: r²SCAN+rVV10 put 18 of 19, mostly of small molecules on silicon and metals, lower against the gas than experiments do, and was off by 0.38 eV on average (76% of their mean size, or 3.7 decades in a rate at 250 °C), and rev-vdW-DF2 by 0.30 eV (59%). A second check judged r²SCAN+rVV10's mean errors by pass marks that we fixed beforehand. Its measurements are mostly of small molecules, and its desorptions mostly of weakly bound ones, near 200 K. The 55 free-energy barriers to desorption from metals were 22% off, mostly too high, which passes, but is no better than guessing one value for all (rev-vdW-DF2 was 30% off, mostly too low, and misses). Without Au and Ag r²SCAN+rVV10's error is 32%, which would miss. The 31 on bare oxides and graphite were 18% off, which passes (rev-vdW-DF2 was 29% off, and misses). The 20 prefactors of desorption were 1.5 decades off, mostly too high, which only just passes, but is no better than guessing one value for all. The 16 free-energy barriers to a first reaction on metals were 26% off, mostly too low, which misses (rev-vdW-DF2 was 26% off, mostly too low, and misses). The 14 free-energy barriers to a layer's decomposition on metals were 51% off, mostly too high, which misses, and is no better than guessing one value for all (rev-vdW-DF2 was 50% off, and misses). The worst was four times too high, in a perfect layer that left its fragments no free site, and 3 more layers gave no value. The 10 chances that a precursor reacts at a collision were 4.2 decades off, too high in 8, which misses, and is no better than guessing one value for all (rev-vdW-DF2 was 4.0 decades off, too high in 8, and misses). About half of those references are our estimates from the dose that saturates a face, whereas the calculation is for its best site. The 12 chances that H₂ or CH₄ reacts at a collision with a metal were 1.6 decades off, too high in 12, which passes (rev-vdW-DF2 was 1.0 decades off, too high in 10, and passes). The 43 full layers' densities were 27% off, which misses. On metals the outcome was right for 42 of 43 molecules that react on heating, and 18 of 27 that leave whole, which misses. Another 5 of its slowest cases hadn't ended. No rate was checked for a precursor of Mo, Ru or Hf, on a native oxide, or for any precursor on a layer.", "Outside the rates, energies are electronic ones, extrapolated to no smearing, with no zero-point, thermal or entropy terms and no spin–orbit coupling. They hold for this slab and coverage, and the slab's size wasn't varied for this case.", "The layer is one small, perfect patch, and its neighbours' rearranging adds noise to every energy. A molecule beside a gap, a step or an earlier loss may go much sooner. One that has made further bonds to the face or to its neighbours, which this layer leaves out, may go much later.", "These are calculated steps on ideal slabs, and no forecast of whether or where a film grows, even where the methods agree. A rule that we built on such steps called 22 of 50 published cases of selective deposition rightly (44%), where always saying “no selectivity” gets 25."], "doubts": ["This is one patch of 1.5 nm² of one glass, whose sites differ from each other and from other patches'. It has a hollow about 5 Å deep. All of its Mo is Mo(VI), where a real native oxide has lower oxides and the metal beneath it, which can take or give electrons.", "Some of these results are doubtful; see the notes after them."], "binding": {"reference": "The binding counts from another form of the surface, 0.03 eV below the prepared one in r²SCAN+rVV10, which was met in this search, so that the surface's own rearrangement isn't taken for binding. “The surface alone” below is that form, whose levels and dipole can differ from the prepared one's.", "value": {"quantity": "adsorption energy, which is negative where it binds. With its sign turned it's the barrier to desorption, if none lies in the way of adsorption", "eV": {"r²SCAN+rVV10": -0.07, "HSE06-D3(BJ)": -0.09, "optB88-vdW": -0.11, "rev-vdW-DF2": -0.08, "ωB97M-V": -0.09}, "agreement": "The slab's 5 methods with dispersion agree on the sign, and span 0.04 eV, about a value near zero."}, "held_by": "no bond or hydrogen bond, going by distances", "shortest_distances_Å": {"its H to the face's O": 2.61}, "states": {"the surface alone": {"bonded_neighbours_Å": {"O120": "P118 1.49", "H184": "C171 1.09"}, "bader_charges_e": {"O120": -1.51, "H184": 0.03}, "gap_eV": {"r²SCAN+rVV10": 2.12, "HSE06-D3(BJ)": 3.03}, "band_edges_from_the_vacuum_eV": {"r²SCAN+rVV10": {"highest_filled": -7.27, "lowest_empty": -5.16}, "HSE06-D3(BJ)": {"highest_filled": -7.98, "lowest_empty": -4.95}}, "dipole_e_Å": 1.07}, "the free molecule": {"bonded_neighbours_Å": {"H186": "H187 0.74", "H187": "H186 0.74"}, "bader_charges_e": {"H186": 0.0, "H187": 0.0}, "homo_lumo_gap_eV": {"r²SCAN+rVV10": 10.91, "HSE06-D3(BJ)": 11.49}}, "the bound molecule": {"bonded_neighbours_Å": {"O120": "P118 1.50", "H184": "C171 1.09", "H186": "H187 0.74", "H187": "H186 0.74"}, "bader_charges_e": {"O120": -1.52, "H184": 0.03, "H186": 0.03, "H187": -0.03, "sum over the atoms from the gas": 0.0}, "gap_eV": {"r²SCAN+rVV10": 2.13, "HSE06-D3(BJ)": 3.04}, "dipole_e_Å": 1.06}}, "vibrations": {"method": "r²SCAN+rVV10, harmonic, with imaginary wavenumbers written as negative", "moving_atoms": "H2", "zero_point_energy_less_the_reactants_eV": 0.05, "wavenumbers_per_cm": [4377, 278, 250, 158, 125, 76]}, "positions_Å": "P118 5.21 11.41 19.42; O120 5.67 10.02 19.76; C171 7.95 6.09 19.65; H184 7.06 6.12 20.30; H186 5.91 8.26 21.67; H187 6.06 7.71 22.15"}, "notes_on_the_binding": ["HSE06-D3(BJ)'s values are less sure, since the program warned of the surface alone and the bound molecule (dispersion reference change)."], "reactions": [{"sort": "the group's replacement by the co-reactant", "equation": "C₄H₁₀O₃P* + H₂ → BuPO₃H₂ + H*", "outcome": "DFT joined no sound path from the reactants to the product. Nor did it find a saddle near the proposed top.", "doubts": ["Some of these results are doubtful; see the notes after them."], "reference": "Its energies count from another form of the surface, 0.03 eV below the prepared one in r²SCAN+rVV10.", "values": [{"quantity": "barrier, from the bound molecule to the constrained top", "eV": {"r²SCAN+rVV10": 1.33, "HSE06-D3(BJ)": 1.24, "optB88-vdW": 1.42, "rev-vdW-DF2": 1.3, "ωB97M-V": 1.74}, "agreement": "The slab's 5 methods with dispersion span 0.50 eV, or 38% of r²SCAN+rVV10's value."}, {"quantity": "energy of the constrained top, from the reactants apart", "eV": {"r²SCAN+rVV10": 1.26, "HSE06-D3(BJ)": 1.16, "optB88-vdW": 1.31, "rev-vdW-DF2": 1.22, "ωB97M-V": 1.65}, "agreement": "The slab's 5 methods with dispersion agree on the sign, and span 0.49 eV, or 39% of r²SCAN+rVV10's value."}, {"quantity": "reaction energy with the by-product in the gas, from the reactants apart", "eV": {"r²SCAN+rVV10": 2.05, "HSE06-D3(BJ)": 1.79, "optB88-vdW": 2.2, "rev-vdW-DF2": 1.8, "ωB97M-V": 1.87}, "agreement": "The slab's 5 methods with dispersion agree on the sign, and span 0.41 eV, or 20% of r²SCAN+rVV10's value."}], "notes": ["HSE06-D3(BJ)'s values are less sure, since the program warned of the surface before the step, the adsorbed complex, the surface after the step and the constrained top (dispersion reference change)."], "states": [{"state": "the constrained top", "lengths_Å": {"H187–O120": 1.55, "H186–Mo71": 2.02, "H186–H187": 0.81, "O119–Mo71": 2.03}, "bonded_neighbours_Å": {"Mo71": "O54 1.67, O60 1.95, O37 1.96, O18 2.03, O119 2.03, O7 2.22, H186 2.02", "O119": "P118 1.56, Mo71 2.03", "O120": "P118 1.52", "H186": "H187 0.81, Mo71 2.02", "H187": "H186 0.81"}, "bader_charges_e": {"Mo71": 2.77, "O119": -1.41, "O120": -1.46, "H186": -0.21, "H187": 0.27}, "gap_eV": {"r²SCAN+rVV10": 2.3, "HSE06-D3(BJ)": 3.23}, "dipole_e_Å": 1.26}, {"state": "the surface after the step", "is": "a minimum", "lengths_Å": {"H186–Mo12": 1.72}, "bonded_neighbours_Å": {"Mo12": "O3 1.68, O22 1.74, O94 1.93, O34 2.11, H186 1.72", "H186": "Mo12 1.72"}, "bader_charges_e": {"Mo12": 2.58, "H186": -0.26}, "gap_eV": {"r²SCAN+rVV10": 2.29, "HSE06-D3(BJ)": 3.24}, "band_edges_from_the_vacuum_eV": {"r²SCAN+rVV10": {"highest_filled": -7.16, "lowest_empty": -4.87}, "HSE06-D3(BJ)": {"highest_filled": -7.89, "lowest_empty": -4.65}}, "dipole_e_Å": 1.28}], "positions_Å": {"the constrained top": "O7 7.44 10.61 17.05; Mo12 3.20 15.41 16.60; O18 6.43 10.31 14.41; O37 5.83 8.65 15.89; O54 3.80 10.48 15.73; O60 5.86 12.34 15.52; Mo71 5.41 10.55 16.15; P118 5.35 11.50 19.34; O119 5.07 11.66 17.81; O120 5.77 10.07 19.63; C132 -2.44 15.15 21.25; C133 -1.84 14.93 19.87; C134 -0.56 14.11 19.92; C135 0.06 13.97 18.53; P136 1.72 13.28 18.50; O137 2.34 13.71 17.14; O138 2.55 13.70 19.67; O139 1.66 11.71 18.49; H140 -2.74 14.20 21.71; H141 -1.72 15.63 21.92; H142 -3.33 15.78 21.21; H143 -1.62 15.90 19.40; H144 -2.57 14.44 19.21; H145 0.16 14.58 20.59; H146 -0.77 13.12 20.34; H147 -0.58 13.39 17.85; H148 0.15 14.96 18.07; H149 0.85 11.29 18.13; H186 4.82 9.29 17.61; H187 5.20 9.51 18.29", "the surface after the step": "O7 7.31 10.59 16.94; Mo12 3.02 15.35 16.27; O18 6.01 9.77 14.54; O37 5.02 9.03 16.88; O54 3.52 10.81 15.53; O60 5.94 12.27 15.38; Mo71 5.07 10.59 16.14; P118 5.09 11.41 19.31; O119 4.84 11.62 17.79; O120 5.53 10.06 19.74; H186 2.02 14.00 15.88"}, "notes_on_the_results": {"doubts": ["Its top is no saddle, but a structure on the way that stands in for one, so it's rough."]}}], "rates": {"about": "Rates are by transition-state theory, from each named method's energies on r²SCAN+rVV10's structures, with a value for each temperature. The spread is the range of the methods' logarithms. rev-vdW-DF2 and optB88-vdW are close kin, so their agreement shows little. Gases are ideal, with their translation, rigid rotation, symmetry number and spin. Calculated vibrations are r²SCAN+rVV10's harmonic ones, of the whole molecule and of the surface's light atoms that it engages. A small imaginary one counts as real, and any under 50 cm⁻¹ is raised to that. Estimated vibrations come from a rule of ours, which turns a gas's rigid motions into soft vibrations and is fitted to calculated ones, so their prefactors are only typical ones. On 919 calculated states, most of them outside that fit, it misses the free energy's thermal part by 12% on average (about 13-fold in a rate at 280 °C), and by far more with bulky ligands, so it's shifted to match a like calculated state where there is one. Every site is taken to cover 0.2 nm², to match the calculated one, to ignore its neighbours and to trap each molecule that strikes it while it's empty. Desorption follows from that by detailed balance. “At once” marks a constant over kT/h, about 10¹³ s⁻¹, where this theory fails and no spread is given. A reaction's rate is how fast an unreacted site is converted for good, if that were its only reaction. A layer's group that leaves as a molecule counts as lost only once it's in the gas. The rate includes the wait for a molecule, so it can't exceed the collisions, and methods that all reach that limit may still differ on the barrier. Tunnelling, other conformers and a weakly bound molecule's free gliding are left out, so the spread isn't the whole error. These are single steps on an ideal face, and not rates of growth. An estimate of a top's vibrations is raised by 0.15 eV at 500 K, which is the median excess of the calculated ones in like losses.", "celsius": [150, 250, 350, 450], "gas_pressure_Pa": 10, "log10_collisions_with_a_site_per_second": [5.3, 5.2, 5.2, 5.1], "the_whole_molecule": {"vibrations": "calculated", "entropy_of_adsorption_J_per_mol_K_at_250_C_and_1_bar": -71, "desorption": {"log10_prefactor_per_second_at_250_C": 12.7, "arrhenius_activation_energy_eV_at_250_C": {"optB88-vdW": 0.01}, "log10_rate_constant_per_second": {"r²SCAN+rVV10": [12.9, 12.9, 12.8, 12.8], "rev-vdW-DF2": [12.8, 12.8, 12.8, 12.7], "optB88-vdW": [12.5, 12.5, 12.5, 12.5], "HSE06-D3(BJ)": [12.7, 12.7, 12.7, 12.7], "ωB97M-V": [12.7, 12.7, 12.7, 12.7], "spread": [0.4, 0.4, 0.3, 0.3]}}, "log10_share_of_sites_taken_if_it_did_not_react": {"r²SCAN+rVV10": [-7.7, -7.7, -7.7, -7.7], "rev-vdW-DF2": [-7.5, -7.6, -7.6, -7.6], "optB88-vdW": [-7.2, -7.3, -7.4, -7.4], "HSE06-D3(BJ)": [-7.5, -7.5, -7.5, -7.5], "ωB97M-V": [-7.4, -7.5, -7.5, -7.5], "spread": [0.5, 0.4, 0.3, 0.3]}}, "reactions": [{"equation": "C₄H₁₀O₃P* + H₂ → BuPO₃H₂ + H*", "note": "A constrained structure stands in for its transition state, so its rate is rough.", "vibrations": "calculated and estimated", "over_its_transition_state_from_the_bound_molecule": {"log10_prefactor_per_second_at_250_C": 10.1, "arrhenius_activation_energy_eV_at_250_C": {"r²SCAN+rVV10": 1.41, "rev-vdW-DF2": 1.38, "optB88-vdW": 1.5, "HSE06-D3(BJ)": 1.32, "ωB97M-V": 1.82}, "log10_rate_constant_per_second": {"r²SCAN+rVV10": [-6.6, -3.4, -1.2, 0.3], "rev-vdW-DF2": [-6.3, -3.1, -1.0, 0.5], "optB88-vdW": [-7.7, -4.3, -2.0, -0.3], "HSE06-D3(BJ)": [-5.6, -2.6, -0.6, 0.9], "ωB97M-V": [-11.5, -7.4, -4.6, -2.5], "spread": [5.9, 4.8, 4.0, 3.4]}}, "log10_chance_that_a_colliding_molecule_reacts_before_it_leaves": {"r²SCAN+rVV10": [-20.0, -16.3, -14.1, -12.5], "rev-vdW-DF2": [-19.1, -15.9, -13.8, -12.2], "optB88-vdW": [-21.7, -17.0, -14.5, -12.8], "HSE06-D3(BJ)": [-18.4, -15.3, -13.3, -11.8], "ωB97M-V": [-24.2, -20.1, -17.3, -15.2], "spread": [5.8, 4.8, 4.0, 3.4]}, "log10_rate_per_site_per_second": {"r²SCAN+rVV10": [-14.8, -11.1, -8.9, -7.3], "rev-vdW-DF2": [-13.8, -10.7, -8.6, -7.0], "optB88-vdW": [-16.5, -11.8, -9.4, -7.7], "HSE06-D3(BJ)": [-13.1, -10.1, -8.1, -6.6], "ωB97M-V": [-19.0, -14.9, -12.1, -10.0], "spread": [5.9, 4.8, 4.0, 3.4]}}]}, "notes_on_the_results": {"doubts": ["The layer is crowded, in that its weakest molecule gains 0.4 eV less than a lone one in r²SCAN+rVV10. Any one molecule's loss can relieve that, so a fast loss may only thin the layer.", "D3's coefficients for Mo switch near these structures, by a step of about 0.18 eV for each such atom, so HSE06-D3(BJ)'s values are less sure."]}, "run_times": ["r²SCAN+rVV10 relaxation, with the learned potential PET-MAD choosing the steps, 7 runs (168 to 187 atoms): 302 to 2,890 s each on 16 vCPUs (AMD EPYC, Intel Xeon).", "r²SCAN+rVV10 single point, with a search for lower electronic states, 7 runs (168 to 187 atoms): 270 to 843 s each on 16 vCPUs (AMD EPYC, Intel Xeon).", "r²SCAN+rVV10 relaxation of a molecule in the DFT code, with the learned potential PET-MAD choosing the steps, 2 runs (2 to 19 atoms): 13 to 100 s each on 8 vCPUs (AMD EPYC, Intel Xeon).", "r²SCAN+rVV10 single point of a molecule in the DFT code, with a search for lower electronic states, 2 runs (2 to 19 atoms): 18 to 119 s each on 8 vCPUs (AMD EPYC, Intel Xeon).", "search for the step's paths with the learned potential PET-MAD and D3(BJ) (187 atoms): 5,550 s on 32 vCPUs (Intel Xeon).", "r²SCAN+rVV10 search for saddles and their ends in the DFT code, with the learned potential PET-MAD choosing the steps (187 atoms): 28,627 s on 16 vCPUs (Intel Xeon).", "search for the lowest product with the learned potential PET-MAD and D3(BJ) (187 atoms): 836 s on 32 vCPUs (AMD EPYC).", "r²SCAN+rVV10 search near a path's top in the DFT code, with the learned potential PET-MAD choosing the steps (187 atoms): 1,012 s on 16 vCPUs (AMD EPYC).", "rev-vdW-DF2 single point, with a search for lower electronic states, 4 runs (168 to 187 atoms): 93 to 168 s each on 16 vCPUs (AMD EPYC, Intel Xeon).", "optB88-vdW single point, with a search for lower electronic states, 4 runs (168 to 187 atoms): 91 to 259 s each on 16 vCPUs (Intel Xeon).", "HSE06-D3(BJ) single point, with a search for lower electronic states, 4 runs (168 to 187 atoms): 554 to 1,127 s each on 16 vCPUs (AMD EPYC).", "a run of the DFT code that needed more memory, 3 runs (168 to 187 atoms): 591 to 1,134 s each on 16 vCPUs (AMD EPYC, Intel Xeon).", "ωB97M-V single point, with a search for lower electronic states, 3 runs (168 to 187 atoms): 2,017 to 3,882 s each on 32 vCPUs (Intel Xeon).", "anneals by molecular dynamics, and relaxations with a learned potential, and not DFT (168 atoms): 72 s on one shared H100.", "rev-vdW-DF2 single point of a molecule in the DFT code, with a search for lower electronic states, 2 runs (2 to 19 atoms): 10 to 80 s each on 8 vCPUs (AMD EPYC, Intel Xeon).", "optB88-vdW single point of a molecule in the DFT code, with a search for lower electronic states, 2 runs (2 to 19 atoms): 10 to 90 s each on 8 vCPUs (AMD EPYC, Intel Xeon).", "HSE06-D3(BJ) single point of a molecule in the DFT code, with a search for lower electronic states (2 atoms): 9 s on 8 vCPUs (AMD EPYC).", "ωB97M-V single point of a molecule in the DFT code, with a search for lower electronic states (2 atoms): 25 s on 8 vCPUs (AMD EPYC).", "HSE06-D3(BJ) single point of a molecule in the DFT code, with a search for lower electronic states (19 atoms): 162 s on 16 vCPUs (Intel Xeon).", "ωB97M-V single point of a molecule in the DFT code, with a search for lower electronic states (19 atoms): 251 s on 16 vCPUs (Intel Xeon).", "ωB97M-V single point, with a search for lower electronic states (185 atoms): 2,894 s on 16 vCPUs (Intel Xeon).", "r²SCAN+rVV10 force constants by finite differences in the DFT code, 4 runs (168 to 187 atoms): 357 to 2,812 s each on 16 vCPUs (Intel Xeon).", "r²SCAN+rVV10 force constants by finite differences in the DFT code, 2 runs (2 to 19 atoms): 25 to 1,364 s each on 8 vCPUs (AMD EPYC, Intel Xeon)."]}